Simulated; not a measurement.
{"property": "segregation of a dopant, solute or vacancy to a planar fault", "host": "Os", "host_structure": "hcp", "fault": "I2 stacking fault on (0 0 0 1)", "guest": "Au on a site of Os", "series": ["Guests on sites of Os at the I2 stacking fault on (0 0 0 1) in hcp Os"], "definition": "A segregation energy is that of the cell with the guest at a site, less that with it at the reference, 11.9 Å from the fault's middle. A negative one means that the fault binds the guest.", "method": "r²SCAN, with plane waves and PAW, in a fixed periodic cell of 144 sites, in which the faults lie 26 Å apart and the guest 9.5 Å from its images. The learned potential PET-MAD, which knows no charge, relaxed 15 starts, with the guest or its neighbours pushed off each site. r²SCAN relaxed every atom, from each ideal site, keeping each start's symmetry. The plane waves faded out smoothly about a cutoff of 540 eV, with Gaussian smearing of 0.2 eV, and energies are taken to zero width. It was relaxed on 4×4×1 k-points, and its energy is on 7×7×2. The DFT code's search for lower electronic states ran on each final structure, on the coarser mesh, and included magnetic ones. PBEsol and RPBE repeated the main sites as single points on r²SCAN's structures, at 330 and 330 eV. The structures were scaled by 0.997 for PBEsol and 1.010 for RPBE, which brings the pure host to that functional's own volume. There is no spin–orbit coupling, and no vibration or temperature. Neighbours are listed out to 3.26 Å, or to 1.22 times the nearest one's distance if that is more.", "known_errors": "No segregation energy has been checked directly. The changes that they imply in an intrinsic fault's energy missed their check against four measured alloys of Cu and Ag, with 5 to 10% of solute: all fell, as measured, but the median error was 75% (8 mJ/m²), and the three of Cu fell too far. Wider or longer cells, or denser k-meshes, moved the energies of ten substitutional solutes in nonmagnetic elemental metals by 0.005 eV (5%) on average, and at most by 0.02. Larger cells weren't tried in compounds. A search with three times the starts and no symmetry changed one of 13 cases drawn at random, none of them an interstitial, by over 0.01 eV. That was Ni in TiN, by 0.06, which can leave its site in several directions. A metal's expansion is an estimate, corrected by the finer mesh's stress and a guessed stiffness, and can differ by 0.05 Å from its relaxed structure's.", "doubts": ["Some of these results are doubtful; see the notes after them."], "segregation_energy_on_the_site_nearest_the_fault's_middle_eV": {"r2SCAN": -0.811, "PBEsol": -0.74, "RPBE": -0.753}, "agreement": "The methods agree on the sign. They span 0.071, or 9% of their mean size.", "sites": [{"height_ang": -1.13, "segregation_energy_eV": {"r2SCAN": -0.811, "PBEsol": -0.74, "RPBE": -0.753}, "r2SCAN": {"without_the_guest": {"stacking": "cubic", "neighbours_ang": "3 Os at 2.678, 6 Os at 2.738, 3 Os at 2.753", "bader_charge_e": -0.02}, "neighbours_ang": "3 Os at 2.753, 2 Os at 2.778, 1 Os at 2.784, 6 Os at 2.812", "move_off_the_site_ang": 0.05, "bader_charge_e": -0.38, "segregation_on_the_coarser_mesh_eV": -0.861}}, {"height_ang": -3.29, "segregation_energy_eV": {"r2SCAN": -0.15, "PBEsol": -0.128, "RPBE": -0.136}, "r2SCAN": {"without_the_guest": {"stacking": "hexagonal", "neighbours_ang": "3 Os at 2.661, 3 Os at 2.678, 6 Os at 2.738", "bader_charge_e": 0.02}, "neighbours_ang": "3 Os at 2.743, 3 Os at 2.758, 6 Os at 2.765", "move_off_the_site_ang": 0.03, "bader_charge_e": -0.39, "segregation_on_the_coarser_mesh_eV": -0.156}}, {"height_ang": -5.43, "segregation_energy_eV": {"r2SCAN": 0.083}, "r2SCAN": {"without_the_guest": {"stacking": "hexagonal", "neighbours_ang": "3 Os at 2.661, 3 Os at 2.684, 6 Os at 2.738", "bader_charge_e": 0.0}, "neighbours_ang": "3 Os at 2.720, 3 Os at 2.725, 6 Os at 2.774", "move_off_the_site_ang": 0.02, "bader_charge_e": -0.39, "segregation_on_the_coarser_mesh_eV": 0.077}}, {"height_ang": -9.76, "segregation_energy_eV": {"r2SCAN": -0.051}, "r2SCAN": {"without_the_guest": {"stacking": "hexagonal", "neighbours_ang": "6 Os at 2.675, 6 Os at 2.738", "bader_charge_e": 0.0}, "neighbours_ang": "6 Os at 2.731, 6 Os at 2.771", "move_off_the_site_ang": 0.0, "bader_charge_e": -0.39, "segregation_on_the_coarser_mesh_eV": -0.056}}, {"height_ang": -11.91, "role": "the reference", "stands_at_eV": 0.0, "r2SCAN": {"without_the_guest": {"stacking": "hexagonal", "neighbours_ang": "3 Os at 2.673, 3 Os at 2.678, 6 Os at 2.738", "bader_charge_e": 0.0}, "neighbours_ang": "6 Os at 2.728, 6 Os at 2.774", "move_off_the_site_ang": 0.0, "bader_charge_e": -0.39}}], "change_in_the_fault's_energy_for_each_percent_of_those_sites_mJ_per_m2": {"about": "It's an estimate for dilute guests spread at random, with no segregation. One part sums the energies on the 6 atomic planes of Os nearest the fault, and is uncertain by about 7.6, from the reference alone. The other is from the fault's own stress, as each per cent changes the lattice by +0.065%, taken as alike along all axes.", "r2SCAN": -40.0, "its_parts": {"from_the_sites": -43.3, "from_the_lattice": 3.4}}, "relaxation_volume_at_the_reference_from_the_cell's_pressure_r2SCAN_ang3": 2.8, "clean_fault_r2SCAN": {"energy_mJ_per_m2": 810, "expansion_along_the_normal_ang": 0.08, "volume_for_each_site_ang3": 14.06}, "perfect_crystal_r2SCAN": {"space_group": "P6_3/mmc (194)", "unstrained_cell_to_which_the_indices_refer": {"a_ang": 2.738, "b_ang": 2.738, "c_ang": 4.318, "alpha": 90.0, "beta": 90.0, "gamma": 120.0}, "bulk_modulus_at_fixed_shape_and_sites_GPa": 427}, "structures_r2SCAN": {"about": "The atoms are those nearest the guest, in Å from it, with z along the fault's normal.", "cell_ang": [[8.214, -4.743, 0.0], [0.0, 9.485, 0.0], [-1.369, -0.79, 25.987]], "at_a_height_of_-1.13_ang": ["Au 0.000 0.000 0.000", "Os -1.374 -0.793 -2.248", "Os 0.004 1.590 -2.247", "Os 1.379 -0.792 -2.247", "Os 0.005 -1.625 2.253", "Os -1.405 0.817 2.253", "Os 1.417 0.818 2.252", "Os 1.419 -2.425 -0.045", "Os -1.391 2.442 -0.045", "Os 1.391 2.443 -0.044", "Os 2.811 -0.017 -0.044", "Os -1.421 -2.428 -0.045", "Os -2.813 -0.017 -0.045", "Os -2.714 -1.567 2.193", "Os 2.727 -1.568 2.190", "Os 0.006 3.145 2.190", "Os 0.003 -3.144 -2.206", "Os -2.721 1.574 -2.206", "Os 2.729 1.575 -2.207", "Os 0.002 0.001 -4.369", "Os 0.002 1.582 4.370", "Os 1.371 -0.790 4.370", "Os -1.368 -0.790 4.371", "Os -1.348 -3.935 2.212", "Os -4.082 0.800 2.212", "Os 1.362 -3.936 2.211", "Os -2.727 3.147 2.211", "Os -1.365 3.957 -2.223", "Os 2.744 -3.161 -2.223", "Os 4.106 2.371 -0.055"], "at_the_reference": ["Au 0.000 0.000 0.000", "Os 0.000 -1.596 -2.212", "Os -1.382 0.798 -2.212", "Os 1.383 0.798 2.212", "Os 1.384 0.799 -2.212", "Os -0.001 -1.596 2.213", "Os -1.383 0.798 2.213", "Os -1.383 -2.403 0.003", "Os -2.773 0.004 0.003", "Os 1.391 2.400 0.002", "Os 2.774 0.004 0.002", "Os 1.384 -2.404 0.002", "Os -1.390 2.400 0.002", "Os -2.733 -1.578 2.156", "Os -2.733 -1.578 -2.156", "Os 2.733 -1.578 2.156", "Os 2.733 -1.578 -2.156", "Os 0.000 3.156 2.156", "Os 0.000 3.156 -2.156", "Os 0.002 0.001 -4.323", "Os 0.001 0.000 4.326", "Os -1.369 -3.958 2.167", "Os 1.368 -3.958 2.167", "Os 1.370 -3.957 -2.167", "Os -4.112 0.793 2.167", "Os -2.743 3.164 2.167", "Os -2.742 3.165 -2.167", "Os 2.744 3.166 -2.167", "Os 4.113 0.793 -2.167", "Os -4.107 -2.371 0.003"]}, "notes_on_the_results": {"doubts": ["The two farthest sites differ by 0.051 eV, or 6% of the largest energy near the fault, so the reference is that uncertain."]}, "run_times": ["r²SCAN relaxation of the perfect crystal, in the DFT code (2 atoms): 24 s on 8 vCPUs (AMD EPYC).", "r²SCAN relaxation of a fault, with single points of it and of the perfect crystal, in the DFT code (12 atoms): 602 s on 16 vCPUs (AMD EPYC 9755).", "a search of a guest's sites and forms on the learned potential PET-MAD (144 atoms): 70 s on 16 vCPUs (AMD EPYC).", "r²SCAN runs of the wide cell without a guest, in the DFT code, 2 runs (144 atoms): 190 to 1,464 s each on 16 vCPUs (AMD EPYC 9755, Intel Xeon).", "r²SCAN relaxation and single point of a guest at one site, in the DFT code, 5 runs (144 atoms): 4,054 to 11,261 s each on 16 vCPUs (AMD EPYC, Intel Xeon).", "PBEsol search for the perfect crystal's volume, in the DFT code (2 atoms): 12 s on 8 vCPUs (AMD EPYC).", "PBEsol single points on r²SCAN's structures, in the DFT code, 3 runs (144 atoms): 695 to 1,607 s each on 16 vCPUs (Intel Xeon).", "RPBE search for the perfect crystal's volume, in the DFT code (2 atoms): 15 s on 8 vCPUs (AMD EPYC).", "RPBE single points on r²SCAN's structures, in the DFT code, 3 runs (144 atoms): 931 to 3,191 s each on 16 vCPUs (AMD EPYC, AMD EPYC 9755, Intel Xeon)."]}